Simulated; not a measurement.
{"formula": "La3Cu4Ga2", "space_group": "C2/m", "property": "Bader charges", "method": {"name": "r²SCAN, with Bader's analysis of the density", "program": "our DFT code", "known_error": "In our tests on over 100 crystals, our DFT code's and VASP's mean charges of an element differed by 0.01 e in the median, and by about 0.3 e at most, in perchlorates, where our DFT code's match a calculation with all the electrons."}, "notes": ["Sites are numbered by element in the order of the structure's list, and are given only where an element's atoms differ by 0.05 e or more.", "A Bader charge is not an oxidation state: in a salt it's usually smaller, and in an alloy it also counts how the atoms share the space.", "Our own script averages the atoms' charges, and gives any maximum of the density on a bond between two like atoms of a non-metal or metalloid to those atoms.", "Electrons between the atoms, as in an electride, count as an atom's unless the density has a maximum there."], "structure": {"cell": {"a": 10.914, "b": 4.42, "c": 8.483, "beta": 111.74}, "sites": [["La", "2a", 0, 0, 0], ["La", "4i", 0.3596, 0, 0.3142], ["Cu", "4i", 0.0983, 0, 0.4193], ["Cu", "4i", 0.2749, 0, 0.9387], ["Ga", "4i", 0.3472, 0, 0.6838]], "relaxed_in": "r²SCAN", "starting_structure": "a calculated one from the Alexandria database"}, "values": {"mean_charges_e": {"La": 1.38, "Cu": -0.73, "Ga": -0.61}, "charges_of_unlike_sites_e": {"La1": 1.45, "La2": 1.34, "Cu1": -0.7, "Cu2": -0.76}, "mean_basin_volumes_Å3": {"La": 22.8, "Cu": 19.7, "Ga": 21.3}}, "ground_state": {"method": "r²SCAN", "program": "our DFT code", "energy_above_hull_meV_per_atom": 36, "magnetic_order": "none"}, "run_times": {"this_property": ["Our DFT code, r²SCAN single point with Bader charges (9 atoms, 480 k-points): 19 s on 16 vCPUs (AMD EPYC)."]}}